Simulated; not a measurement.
{"formula": "Nb2Pd3S8", "space_group": "Pbam", "property": "spin–orbit splittings at the band edges", "method": {"name": "r²SCAN with spin–orbit coupling", "program": "dft", "known_error": "In our tests on 11 semiconductors with no atom heavier than tellurium, r²SCAN's split-off energies were typically 5% under the measured ones (in Carrier and Wei, arXiv:cond-mat/0403409), while its gaps are usually too narrow, and its spin splittings have had only one test against measurement (Sakano et al., arXiv:1205.3005)."}, "notes": ["The bands, and so the gap, were made self-consistent with spin–orbit coupling, with no atom moved.", "The crystal has an inversion, which with time reversal keeps every level twofold, so no band's spins are split.", "Coordinates of k are in the reciprocal axes of the conventional cell."], "values": {"r²SCAN_gap_without_the_coupling_eV": 0.82, "r²SCAN_gap_with_the_coupling_eV": 0.81, "valence_top_at": "zone-boundary point k = (0, 0.5, 0)", "conduction_bottom_at": "zone-boundary point k = (0, 0, 0.5)", "valence_spin_splitting_meV": 0, "valence_spin_splitting_coefficient_α_eV_Å": 0, "conduction_spin_splitting_meV": 0, "conduction_spin_splitting_coefficient_α_eV_Å": 0}, "structure": {"cell": {"a": 10.626, "b": 14.711, "c": 3.462}, "sites": [["Pd", "2a", 0, 0, 0], ["Pd", "4g", 0.1389, 0.2751, 0], ["Nb", "4h", 0.1984, 0.8779, 0.5], ["S", "4g", 0.033, 0.8434, 0], ["S", "4g", 0.2204, -0.0008, 0], ["S", "4h", 0.0722, 0.373, 0.5], ["S", "4h", 0.2354, 0.7146, 0.5]], "relaxed_in": "r²SCAN", "starting_structure": "a calculated one from the Open Quantum Materials Database"}, "ground_state": {"method": "r²SCAN", "program": "dft", "energy_above_hull_meV_per_atom": 0, "magnetic_order": "none"}, "notes_on_the_results": {"notes": ["Without the coupling, neither edge is a threefold level that lies clear of the other bands, so no split-off energy is given.", "The remaining notes are on the crystal's structure and ground state.", "At its size, the gap in r²SCAN is typically 20 to 40% too narrow, by our tests, and can be under half the real one."]}, "run_times": {"this_property": ["r²SCAN+SOC single point with band energies (26 atoms, 32 k-points, with a search for the band edges over many further k-points): 32 s on 16 vCPUs (AMD EPYC)."]}}